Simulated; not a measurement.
{"formula": "Ca3GeS4", "space_group": "Pmm2", "property": "large polarons", "method": {"name": "r²SCAN, by Fröhlich's model and Feynman's solution of it, from the band masses, the Born charges and the vibrations at Γ", "program": "dft", "known_error": "In our tests on six simple semiconductors and halides, the electrons' coupling lay within 20% of the value that follows from measurements in five (listed by Devreese, arXiv:cond-mat/0004497) and was half of it in CuCl (whose measured phonon we took from memory), and holes, edges of d or f bands and compounds of Pb, Bi or Po weren't tested."}, "notes": ["Masses are in electron masses, at the polar phonons' energy from each band edge, and α is the Fröhlich coupling. The model leaves out short-range forces, which can trap a carrier whatever its α.", "Here k is in the reciprocal vectors of the cell that is given.", "The remaining notes are on the crystal's structure and ground state.", "The gap in r²SCAN is typically 20 to 30% too narrow, by our tests."], "caution": "Some of these results are doubtful; see the notes after them.", "structure": {"cell": {"a": 3.962, "b": 11.329, "c": 4.04}, "sites": [["Ca", "1a", 0, 0, 0], ["Ca", "2h", 0.5, 0.2525, 0.4954], ["Ge", "1b", 0, 0.5, 0.0275], ["S", "1c", 0.5, 0, 0.4998], ["S", "1d", 0.5, 0.5, 0.415], ["S", "2g", 0, 0.2529, 0.9978]], "relaxed_in": "r²SCAN", "starting_structure": "a calculated one from the Open Quantum Materials Database"}, "values": {"electron_frohlich_coupling": 2.64, "electron_polaron_binding_meV": 78, "electron_polaron_mass_m_e": null, "hole_frohlich_coupling": null, "hole_polaron_binding_meV": null, "hole_polaron_mass_m_e": null, "mean_longitudinal_polar_phonon_meV": 28}, "ground_state": {"method": "r²SCAN", "program": "dft", "energy_above_hull_meV_per_atom": 61, "magnetic_order": "none"}, "notes_on_the_results": {"notes": ["ε∞ is 6.75 and ε₀ is 51.4, and 1/ε∞ − 1/ε₀, as a mean over directions, is 0.125. The longitudinal polar modes that screen most lie between 13 and 41 meV. One mean stands for them only roughly.", "Electrons, at the zone-boundary point k = (0, 0, 0.5): the conductivity mass is 0.49, and α uses ⟨√m⟩² = 0.83. Summed over the polar modes, α is 2.64, and with a mean phonon of 28 meV the length √(ħ/2mω) is 12.7 Å. The polaron is bound by 78.2 meV, and its mass is 1.0. With the band's anisotropy, the coupling adds to the polaron's mass, to first order, as α = 3.73 would in a round band. By direction and band, the masses run from about 0.21 to 4.3 or more, so one mass stands for them only roughly. The band is no ellipsoid, and by a rough estimate its warping could change the polaron's mass by over a fifth. So the polaron's mass counts as no value.", "Holes, at the zone-boundary point k = (0, 0.5, 0.5): the conductivity mass is 0.63, and α uses ⟨√m⟩² = 1.1. Summed over the polar modes, α is 3.03, and with a mean phonon of 29 meV the length √(ħ/2mω) is 11.2 Å. The polaron is bound by 90.4 meV, and its mass is 1.9. With the band's anisotropy, the coupling adds to the polaron's mass, to first order, as α = 4.70 would in a round band. By direction and band, the masses run from about 0.26 to 42 or more, so one mass stands for them only roughly. The conductivity mass and the polaron's mass are unsure, since they depend on how the band is interpolated and averaged between the calculated directions. The band is no ellipsoid, and by a rough estimate its warping could change the polaron's mass by over a fifth. None of these numbers for the holes counts as a value, since in some directions their band turns back short of the energy at which its mass is fitted, so that the fitted masses jump from one direction to the next.", "Each band within 0.12 eV of an edge is calculated out to 0.4 Å⁻¹ from it, and interpolated smoothly between the calculated directions. The conductivity mass is from the carriers' mean squared speed in those bands, by Boltzmann's weights. Their kT is set to two fifths of the phonons' energy, so that a parabolic band's current would be carried at that energy.", "For the coupling and the range of masses, a band is taken as a parabola in each direction, which understates α and the polaron's mass where it flattens further out. Where it doesn't reach the phonons' energy, the parabola is fitted where it comes nearest to that, and is rough. In the coupling, a split-off band counts by its Boltzmann factor at 300 K, or is left out if it's over 0.04 eV away and flat in some direction. A polaron's mass is the conductivity mass times the factor that Feynman's whole solution gives for the ellipsoid that best fits its band.", "With so narrow a calculated gap, ε∞ and a light band's mass can be far off, and the polarons' values with them."]}, "run_times": {"this_property": ["r²SCAN DFPT Γ-point phonons, permittivity and Born charges with their ground state (8 atoms, 120 k-points, 360-point k-mesh for the density and further k-points of its own for the field's response): 68 s on 16 vCPUs (Intel Xeon).", "r²SCAN DFPT Γ-point phonons with their ground state (8 atoms, 486 k-points): 54 s on 16 vCPUs (Intel Xeon).", "r²SCAN single point with band energies, 3 runs (8 atoms, 50 k-points): from 9 s (bands at 26 k-points) to 12 s (bands at 56 k-points) on 4 vCPUs (AMD EPYC), summing to 33 s.", "r²SCAN single point with band energies (8 atoms, 50 k-points, bands at 169 k-points): 67 s on 4 vCPUs (Intel Xeon).", "Together these used 39 vCPU-minutes."]}}